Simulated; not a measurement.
{"formula": "EuCu2Ge2", "space_group": "I4/mmm", "property": "magnetic ordering temperature, exchange couplings and magnons", "method": {"name": "r²SCAN+U (U = 5.4 eV on Eu) linear response, with a classical Monte Carlo", "program": "The DFT code and UppASD 6.0.2"}, "notes": ["These values belong to the calculated collinear order, which may well not be the real one, and another order would have others.", "The spins are turned slightly, with all the electrons free to relax, and the energy is mapped on E = −Σ J e·e over pairs of unit vectors, so a positive J favours parallel spins.", "The model leaves out anisotropy, which can hold a collinear order against a small gain.", "The Curie–Weiss temperature is much rougher than an ordering temperature, and can have the wrong sign where couplings compete.", "A coupling's neighbours are the number of such pairs that an atom of its first site has, on average.", "The remaining notes are on the crystal's structure and ground state.", "r²SCAN puts Eu's filled 4f levels too high, which narrows the gap of a compound of divalent Eu or closes it, and its volume can be 5% too small. It also binds trivalent Eu too weakly, by about 0.6 eV for each Eu atom beyond its usual error, in our test against measurement.", "r²SCAN can choose the wrong magnetic order in a metal."], "caution": "Some of these results are doubtful; see the notes after them.", "structure": {"cell": {"a": 4.171, "c": 10.149}, "sites": [["Eu", "2a", 0, 0, 0], ["Cu", "4d", 0, 0.5, 0.25], ["Ge", "4e", 0, 0, 0.3758]], "relaxed_in": "r²SCAN", "starting_structure": "a calculated one from the Materials Project"}, "values": {"neel_temperature_K": null, "mean_field_temperature_K": null, "curie_weiss_temperature_K": -39, "model_keeps_the_order": false, "magnon_bandwidth_meV": null, "mean_spins_with_what_they_induce_μB": {"Eu": 7.01}, "chief_couplings": [{"pair": "Eu–Eu", "distance_Å": 4.17, "neighbours": 4, "spins": "half opposed", "J_meV": -1.1}, {"pair": "Eu–Eu", "distance_Å": 5.87, "neighbours": 8, "spins": "half opposed", "J_meV": -0.08}, {"pair": "Eu–Eu", "distance_Å": 5.9, "neighbours": 4, "spins": "opposed", "J_meV": -0.51}, {"pair": "Eu–Eu", "distance_Å": 8.32, "neighbours": 16, "spins": "half opposed", "J_meV": -0.12}, {"pair": "Eu–Eu", "distance_Å": 10.15, "neighbours": 2, "spins": "opposed", "J_meV": 0.11}, {"pair": "Eu–Eu", "distance_Å": 10.2, "neighbours": 8, "spins": "half opposed", "J_meV": 0.11}, {"pair": "Eu–Eu", "distance_Å": 11.74, "neighbours": 8, "spins": "parallel", "J_meV": -0.1}]}, "measured": ["The measured magnetic order of its Eu atoms is antiferromagnetic, at 2 K, by magnetic susceptibility and Mössbauer spectroscopy, on single crystals (Wang et al., Solid State Communications, 2010).", "A real order can be non-collinear, or repeat over a longer distance than any of the few arrangements that are calculated.", "Measured: Curie-Weiss temperature -20 K."], "ground_state": {"method": "r²SCAN", "program": "dft", "energy_above_hull_meV_per_atom": 0, "magnetic_order": "antiferromagnetic"}, "repeats": [{"of": "the spins' linear response", "report": ["It gave no result. No other code that we have gives this response for a metal."]}], "notes_on_the_results": {"notes": ["Europium's couplings are weak, so they can be sensitive to the PAW data, to the U, and to the orbitals on which that acts, which here are orthogonalised pseudo-atomic ones.", "In this calculation it is a metal.", "All of one atom's couplings add up to: Eu +0.07 meV. In such a sum each counts as positive where it favours this order. The model fades them out between 12 and 24 Å, and each sum is of the faded ones, though the chief couplings are given whole. Couplings that aren't listed change these sums markedly. Pairs that the crystal's symmetry relates have different couplings in this order, which no Heisenberg model on a rigid lattice would give. The couplings are therefore averaged, and then add up to: Eu +0.05 meV. In the model, parallel spins lie 5.0 meV per spin above this order, with the structure held.", "Cooled in UppASD, the model ends in a spiral or canted state, 1.9 meV per spin below this order. That gain is 98.6% of the cooled state's energy. In that state the Eu–Eu pairs at 4.17 Å that are parallel in this order have a mean cosine of −0.62, and the Eu–Eu pairs at 5.90 Å that are opposed in this order have a mean cosine of +0.17. That is for the averaged couplings. With those that were calculated, a small turn lowers this order's energy markedly, so a canted state or another order may lie lower.", "In a classical Monte Carlo (UppASD) the cooled state orders at 8.7 K, against 15 K in mean field. Since that state isn't the collinear order that was calculated, neither of its temperatures is given as a value. Couplings from small turns may not hold so far from the calculated order, so they suggest only that turning some spins would lower it.", "The response is on a k-mesh of 540 points, with a smearing of 0.1 eV.", "A metal's distant couplings converge slowly. In our test on 142 metals of up to 16 atoms, by the force theorem, a k-mesh 1.5 times as fine, with the couplings faded out by 36 Å, changed the mean-field temperature by a median 1%. It changed those stiffnesses and magnon speeds that we would give as values by a median 3%, and one in ten by over 14%, and it reversed the order's stability against small turns in 9 of the metals."]}, "run_times": {"this_property": ["r²SCAN+U single point (10 atoms, 100 k-points, spin-polarised, light settings): 23 s on 4 vCPUs (AMD EPYC).", "r²SCAN+U single point with exchange couplings (10 atoms, 540 k-points, spin-polarised): 31 min on 16 vCPUs (Intel Xeon).", "UppASD, classical Heisenberg Monte Carlo temperature scan with the model's ground state (2 spins and 648 couplings per cell, supercells of some thousands of spins): 9.4 min on 2 vCPUs (AMD EPYC).", "Together these used 8.6 vCPU-hours."]}}